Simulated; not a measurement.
{"formula": "LiAlTe2", "space_group": "I-42d", "property": "electric field gradients and quadrupole couplings", "method": {"name": "r²SCAN+rVV10", "program": "dft", "known_error": "In our tests on 74 crystals, 83 quadrupole couplings of various elements lay typically 10% from the measured ones, and within 25% four times in five, though small ones can be far off."}, "notes": ["The gradients are for atoms at rest. Vzz is the tensor's principal value of largest size. A coupling is the size of eQVzz/h, for the isotope's tabulated quadrupole moment Q (Stone, IAEA, INDC(NDS)-0833, 2021).", "Spin–orbit coupling is left out, which can move the gradients at and beside Te. In our tests it moved some heavy elements' by next to nothing, and Bi's in Bi₂Se₃ by over half.", "The remaining notes are on the crystal's structure and ground state.", "The gap in r²SCAN+rVV10 is typically 20 to 30% too narrow, by our tests.", "With spin–orbit coupling a gap in r²SCAN+rVV10 is usually too narrow, so it needn't be nearer the real one than the gap without."], "caution": "Some of these results are doubtful; see the notes after them.", "values": {"sites": {"Li": {"Vzz_1e21_V_per_m2": 0.051, "asymmetry": 0.0, "isotope": "7Li", "quadrupole_coupling_size_MHz": 0.049, "highest_NQR_line_MHz": 0.024}, "Al": {"Vzz_1e21_V_per_m2": 0.123, "asymmetry": 0.0, "Vzz_axis": "along c", "isotope": "27Al", "quadrupole_coupling_size_MHz": 0.437, "highest_NQR_line_MHz": 0.131}, "Te": {"Vzz_1e21_V_per_m2": -28.1, "asymmetry": 0.83}}}, "structure": {"cell": {"a": 6.35, "c": 11.766}, "sites": [["Li", "4a", 0, 0, 0], ["Al", "4b", 0, 0, 0.5], ["Te", "8d", 0.2669, 0.25, 0.125]], "relaxed_in": "r²SCAN+rVV10", "starting_structure": "a measured one from the Crystallography Open Database"}, "ground_state": {"method": "r²SCAN+rVV10", "program": "dft", "energy_above_hull_meV_per_atom": 0, "magnetic_order": "none"}, "notes_on_the_results": {"notes": ["By Löwdin's projections, Al's p orbital along the axis of Vzz holds 0.60 electrons, and the two across it 0.61 each on average. These counts move charge from anions to cations, so they compare only between sites with like neighbours, and to about 0.03 electron. In our tests an imbalance of under 0.2 electron followed the gradient poorly.", "Where the asymmetry is near 1, Vzz's sign and axis say little."]}, "run_times": {"this_property": ["r²SCAN+rVV10 single point with electric field gradients (8 atoms, 200 k-points): 21 s on 4 vCPUs (AMD EPYC).", "r²SCAN+rVV10 single point (8 atoms, 200 k-points): 26 s on 4 vCPUs (AMD EPYC).", "Together these used 3.1 vCPU-minutes."]}}